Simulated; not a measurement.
{"formula": "SrNi4O8", "space_group": "R-3m", "property": "a calculation that gave no result", "of": {"calculation": "a search for hops in a learned potential", "settings": {"ion": "O", "by": "vacancy"}}, "method": {"name": "a search for hops in a learned potential, for the crystal as relaxed in r²SCAN+U (U = 2.4 eV on Ni)", "program": "UPET 0.3.1, and the DFT code"}, "notes": ["The remaining notes are on the crystal's structure and ground state.", "In our tests on oxides of divalent Mn or Ni, the gap in r²SCAN with a U was mostly too narrow, by up to 1.8 eV.", "r²SCAN+U can choose the wrong magnetic order, or give one to a crystal that really has none."], "caution": "The crystal's structure or ground state is in some doubt; see the notes after the results.", "structure": {"cell": {"a": 5.667, "c": 17.92}, "sites": [["Sr", "3a", 0, 0, 0], ["Ni", "3b", 0, 0, 0.5], ["Ni", "9d", 0.5, 0, 0.5], ["O", "6c", 0, 0, 0.2198], ["O", "18h", 0.1562, 0.8438, 0.1114]], "relaxed_in": "r²SCAN+U (U = 2.4 eV on Ni)", "starting_structure": "a calculated one from the Materials Project"}, "ground_state": {"method": "r²SCAN+U", "program": "dft", "energy_above_hull_meV_per_atom": 38, "magnetic_order": "antiferromagnetic"}, "notes_on_the_results": {"notes": ["No barrier is given for O by vacancies in all three directions, since the search in the learned potential failed to reach the saddle of a hop that may decide the barrier. So DFT had no sound path to calculate. The search ran in the learned potential PET-OMat, in a supercell of 104 atoms that repeats every 11.3 Å, with the crystal's lattice held. The vacancy and its saddles were then relaxed again in a cell of 312 atoms (13.6 Å), whose energies are given. The potential has no notion of charge. In PET-OMat the perfect supercell is slightly unstable: relaxed from small random shifts, its atoms end up to 0.19 Å from their sites, and its energy falls by 0.5 meV per atom, or 0.05 eV in all. The hops are those of the distorted supercell, with one of each kind standing for the rest. The vacancy is lowest at O1. It is 0.58 eV higher at O2. Energies are counted from the vacancy's lowest form. The vacancy's lowest hops are one from O1 to O2, of 2.84 Å along a, with its saddle at 1.36 eV; one from O1 to O2, of 2.48 Å, at 1.85 eV; one from O1 to O1, of 5.22 Å, at 2.22 eV; one from O2 to O2, of 2.63 Å, at 2.49 eV; one from O1 to O2, of 4.39 Å, at 2.58 eV. Of 15 candidate hops, 9 were followed to a saddle. As the potential relaxes them, without DFT, the hops that it followed to a saddle cross the crystal in all three directions at 2.22 eV, which is at best an upper limit. That figure doesn't count as a value. Halfway along, and roughly relaxed by the potential in the smaller cell, 2 hops whose saddles weren't reached lie at 2.02 eV and 2.53 eV. The search broke down there, so that is no result. Their bands had their highest images at 18.36 eV and 6.69 eV when given up, which is no result either. Every barrier, place, length and energy here, but the perfect crystal's, comes from structures that the learned potential relaxed and DFT didn't. Fixed settings of the search for hops, unless a run says otherwise: BFGS relaxes the defect's forms to 0.015 eV/Å or for 150 steps, whichever comes first. Each hop is first relaxed halfway along, in up to 5 of the roomiest ways past the atoms in between. Only hops that may bear on a barrier, and a few more, get a band, by one of those ways. Another way gets one only if its middle lies below that band's top, so a lower way can be missed. A band starts with 5 to 9 images between its ends, and has springs of 1 eV/Å² and the improved tangent. FIRE moves it to 0.3 eV/Å or for 25 steps, and then, with its top image climbing and looser limits for the others, to 0.04 eV/Å or for 80 steps. A band that passes a resting place is split there. A top image that hasn't settled is then moved on its own, by BFGS. A hop is given up if its ends relax to other places, if over 0.12 eV/Å is left on its top image, or if an atom jumps over 2.2 Å between images. In a larger cell BFGS relaxes each form and saddle to 0.01 eV/Å or for 110 steps, with a saddle kept from moving along its band. Any band still running 120 minutes into the search is stopped, and so is any relaxation at 180 minutes. In the supercell the potential has 1.42 eV for the saddle that limits its own easiest path, and on the same structures, with no atom moved, a second potential, MACE-MPA-0, has 1.53 eV.", "The remaining notes are on the crystal's structure and ground state.", "Learned potentials relaxed some other structures of this formula and put them higher, and DFT didn't calculate them, so one may still be lower."]}, "run_times": {"this_calculation": ["The learned potential PET-OMat, relaxations and nudged elastic bands for a vacancy's hops, then single points of the smaller cell in MACE-MPA-0 (103 atoms, at least 9 paths, minima and saddles relaxed again with 311 atoms): 53 min on 16 vCPUs (AMD EPYC)."]}}